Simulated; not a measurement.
{"material": "monolayer PdSe₂ on Ti(10-10)", "family": "contacts to monolayer semiconductors", "design": {"channel": "PdSe2", "contact": "Ti", "face": "(10-10)"}, "system": "monolayer PdSe₂ on Ti(10-10)", "channel": "PdSe₂", "contact": "Ti", "contact_structure": "hcp", "contact_face": "(10-10)", "method": "One unstrained sheet on a slab of the contact, relaxed in r²SCAN+rVV10 by our DFT code, with 0.1 eV of Gaussian smearing, from a structure that the learned potential PET-MAD had chosen and relaxed. The free sheet's HSE06 band edges, with spin–orbit shifts from r²SCAN in VASP, are placed by the electrostatic potential at the sheet's innermost atoms. The values are the cells' weighted mean.", "check_against_measurements": {"summary": "Against published spectra of 18 monolayers on clean conductors (such as those of Bruix et al.), hole barriers were 0.20 eV off (root mean square, and 0.64 at worst), and the change from one channel to another 0.13 eV off, while three monolayer transistors' electron barriers (Xing et al. and Liu et al.) were 0.16 to 0.63 eV under the calculated ones. The change from one contact to another is much less sure: in those spectra it was 0.23 eV off, no better than predicting no change (0.20), and in devices, mostly of thicker flakes that were calculated as one sheet, it was 0.34 eV off against 0.42, a gain that rests on one laboratory's series, with only 5 of 14 large calculated changes measured at half their size or more. One more measured contact gave no result, as its relaxation didn't settle. A later comparison, with one spectrum each of MoSSe, WSSe, PtTe₂, phosphorene, arsenene and PbI₂ (such as that of Sakano et al.), was worse: their hole barriers were 0.38 eV off (0.73 for phosphorene), and a change of channel 0.41 eV, against 0.73 for predicting none. Beyond those, only the dichalcogenides of Mo and W, PtSe₂, InSe and GaSe were compared. The other properties, the metallic compounds and most of the other contacts weren't.", "properties": {"electron barrier": {"bar": "missed, with an error of 0.23 eV in a change of contact in spectra, against 0.20 for predicting no change, though it met the bar in devices and, over all the spectra, for a change of channel", "least_change_taken_as_resolved": "0.45 eV"}, "hole barrier": {"bar": "missed, with an error of 0.23 eV in a change of contact in spectra, against 0.20 for predicting no change, though it met the bar in devices and, over all the spectra, for a change of channel", "least_change_taken_as_resolved": "0.45 eV"}}, "failed": {"a barrier's change between two contacts, against spectra": "an error in a change of 0.23 eV, against a bar of 0.40 and 0.20 for predicting no change, though it beat that against devices"}}, "limits": "This is an ideal, clean and static contact to an undoped sheet, unlike a metal that is evaporated straight onto one. The free sheet's edges are moved rigidly, which leaves out the contact's screening of the gap and the mixing of their states. Barriers read from transistors can be far lower. Only pure Fe, Co and Ni have spin, and no charge density wave is looked for, though a contact's free top layer can relax into one. The sheet can shift one thin slab's work function by up to about 0.3 eV.", "caution": "Some of these results are doubtful; see the notes after them.", "definitions": "The electron barrier is the sheet's conduction edge less the Fermi level, and the hole barrier the Fermi level less its valence edge. The spacing is between the two facing planes of atoms. The work of separation parts the two without letting either relax.", "free_sheet": {"structure": "pentagonal", "lattice_A": [5.642, 5.847], "ionisation_energy_eV": 5.971, "electron_affinity_eV": 3.726}, "values": {"electron_barrier_eV": 1.294, "hole_barrier_eV": 0.951, "work_function_of_slab_underside_eV": 4.06, "vacuum_level_change_on_adding_sheet_eV": 1.174, "rigid_work_of_separation_J_per_m2": 6.227, "spacing_between_outer_planes_A": 1.168}, "cells": [{"contact_thickness": "8 planes", "contact_strains": [0.0306, 0.0128], "area_A2": 98.95, "weight": 0.5, "values": {"electron_barrier_eV": 1.082, "hole_barrier_eV": 1.163, "work_function_of_slab_underside_eV": 4.071, "vacuum_level_change_on_adding_sheet_eV": 1.031, "rigid_work_of_separation_J_per_m2": 5.448, "spacing_between_outer_planes_A": 1.544}, "largest_force_eV_per_A": 0.021, "structure_from_learned_potential": {"cell_A": [[5.642, 0.0, 0.0], [0.0, 17.54, 0.0], [0.0, 0.0, 27.077]], "symbols": ["Se", "Se", "Pd", "Pd", "Se", "Se", "Se", "Se", "Pd", "Pd", "Se", "Se", "Se", "Se", "Pd", "Pd", "Se", "Se", "Ti", "Ti", "Ti", "Ti", "Ti", "Ti", "Ti", "Ti", "Ti", "Ti", "Ti", "Ti", "Ti", "Ti", "Ti", "Ti", "Ti", "Ti", "Ti", "Ti", "Ti", "Ti", "Ti", "Ti", "Ti", "Ti", "Ti", "Ti", "Ti", "Ti", "Ti", "Ti", "Ti", "Ti", "Ti", "Ti", "Ti", "Ti", "Ti", "Ti", "Ti", "Ti", "Ti", "Ti", "Ti", "Ti", "Ti", "Ti", "Ti", "Ti", "Ti", "Ti", "Ti", "Ti", "Ti", "Ti"], "positions_A": [[4.358, 11.677, 17.168], [3.906, 15.327, 20.077], [5.034, 13.954, 16.617], [7.94, 15.823, 18.243], [5.722, 16.254, 17.196], [7.53, 13.651, 17.333], [3.166, 17.491, 19.844], [4.738, 19.957, 19.137], [4.059, 18.083, 17.388], [8.438, 20.66, 17.643], [5.964, 21.353, 16.291], [7.604, 18.725, 16.226], [3.992, 22.23, 19.055], [5.05, 25.833, 17.081], [4.468, 23.289, 16.662], [8.322, 26.405, 16.59], [7.036, 28.428, 16.215], [7.753, 24.042, 17.126], [4.042, 2.481, 15.29], [-0.026, 0.046, 15.117], [2.345, 4.929, 15.185], [4.8, 10.016, 15.238], [0.775, 7.426, 15.156], [3.132, 12.542, 15.234], [1.651, 15.084, 15.321], [2.899, 17.502, 14.266], [4.432, 15.059, 14.304], [1.197, 2.515, 14.178], [3.629, 7.42, 14.566], [5.207, 5.021, 14.175], [2.067, 9.875, 14.113], [0.356, 12.563, 14.406], [4.836, 1.253, 12.746], [0.806, 16.287, 12.746], [3.224, 3.758, 12.746], [5.642, 8.77, 12.746], [1.612, 6.264, 12.746], [4.03, 11.276, 12.746], [2.418, 13.781, 12.746], [3.627, 16.287, 11.852], [5.239, 13.781, 11.852], [2.015, 1.253, 11.852], [4.433, 6.264, 11.852], [0.403, 3.758, 11.852], [2.821, 8.77, 11.852], [1.209, 11.276, 11.852], [5.642, 0.0, 10.132], [1.612, 15.034, 10.132], [4.03, 2.506, 10.132], [0.806, 7.517, 10.132], [2.418, 5.011, 10.132], [4.836, 10.023, 10.132], [3.224, 12.528, 10.132], [4.433, 15.034, 9.339], [0.403, 12.528, 9.339], [2.821, 17.54, 9.339], [5.239, 5.011, 9.339], [1.209, 2.506, 9.339], [3.627, 7.517, 9.339], [2.015, 10.023, 9.339], [0.806, 16.287, 7.764], [2.418, 13.781, 7.764], [4.836, 1.253, 7.764], [1.612, 6.264, 7.764], [3.224, 3.758, 7.764], [5.642, 8.77, 7.764], [4.03, 11.276, 7.764], [5.239, 13.781, 7.0], [1.209, 11.276, 7.0], [3.627, 16.287, 7.0], [0.403, 3.758, 7.0], [2.015, 1.253, 7.0], [4.433, 6.264, 7.0], [2.821, 8.77, 7.0]]}, "structure_after_dft": {"cell_A": [[5.642, 0.0, 0.0], [0.0, 17.54, 0.0], [0.0, 0.0, 27.077]], "symbols": ["Se", "Se", "Pd", "Pd", "Se", "Se", "Se", "Se", "Pd", "Pd", "Se", "Se", "Se", "Se", "Pd", "Pd", "Se", "Se", "Ti", "Ti", "Ti", "Ti", "Ti", "Ti", "Ti", "Ti", "Ti", "Ti", "Ti", "Ti", "Ti", "Ti", "Ti", "Ti", "Ti", "Ti", "Ti", "Ti", "Ti", "Ti", "Ti", "Ti", "Ti", "Ti", "Ti", "Ti", "Ti", "Ti", "Ti", "Ti", "Ti", "Ti", "Ti", "Ti", "Ti", "Ti", "Ti", "Ti", "Ti", "Ti", "Ti", "Ti", "Ti", "Ti", "Ti", "Ti", "Ti", "Ti", "Ti", "Ti", "Ti", "Ti", "Ti", "Ti"], "positions_A": [[4.384, 11.734, 17.067], [4.249, 14.64, 19.435], [4.867, 14.159, 16.821], [8.213, 15.641, 17.94], [5.956, 16.35, 17.149], [7.423, 13.511, 17.172], [3.676, 16.907, 19.771], [4.62, 19.86, 19.167], [4.128, 18.03, 17.313], [8.38, 20.62, 17.638], [6.048, 21.332, 16.4], [7.665, 18.686, 16.237], [3.971, 22.166, 19.092], [5.096, 25.735, 17.037], [4.4, 23.083, 16.714], [8.408, 26.355, 16.522], [7.027, 28.332, 16.268], [7.801, 24.05, 17.206], [4.114, 2.483, 15.373], [-0.009, 0.053, 15.045], [2.349, 4.954, 15.213], [4.801, 10.009, 15.202], [0.827, 7.389, 15.151], [3.063, 12.506, 15.174], [1.568, 15.062, 15.206], [2.923, 17.485, 14.273], [4.402, 15.053, 14.356], [1.246, 2.489, 14.226], [3.682, 7.326, 14.544], [5.265, 4.954, 14.199], [2.057, 9.888, 14.129], [0.256, 12.628, 14.645], [4.836, 1.253, 12.727], [0.806, 16.287, 12.727], [3.224, 3.758, 12.727], [5.642, 8.77, 12.727], [1.612, 6.264, 12.727], [4.03, 11.276, 12.727], [2.418, 13.781, 12.727], [3.627, 16.287, 11.886], [5.239, 13.781, 11.886], [2.015, 1.253, 11.886], [4.433, 6.264, 11.886], [0.403, 3.758, 11.886], [2.821, 8.77, 11.886], [1.209, 11.276, 11.886], [5.642, 0.0, 10.205], [1.612, 15.034, 10.205], [4.03, 2.506, 10.205], [0.806, 7.517, 10.205], [2.418, 5.011, 10.205], [4.836, 10.023, 10.205], [3.224, 12.528, 10.205], [4.433, 15.034, 9.382], [0.403, 12.528, 9.382], [2.821, 17.54, 9.382], [5.239, 5.011, 9.382], [1.209, 2.506, 9.382], [3.627, 7.517, 9.382], [2.015, 10.023, 9.382], [0.806, 16.287, 7.772], [2.418, 13.781, 7.772], [4.836, 1.253, 7.772], [1.612, 6.264, 7.772], [3.224, 3.758, 7.772], [5.642, 8.77, 7.772], [4.03, 11.276, 7.772], [5.239, 13.781, 7.002], [1.209, 11.276, 7.002], [3.627, 16.287, 7.002], [0.403, 3.758, 7.002], [2.015, 1.253, 7.002], [4.433, 6.264, 7.002], [2.821, 8.77, 7.002]]}}, {"contact_thickness": "10 planes", "contact_strains": [0.0306, 0.0128], "area_A2": 98.95, "weight": 0.5, "values": {"electron_barrier_eV": 1.505, "hole_barrier_eV": 0.74, "work_function_of_slab_underside_eV": 4.05, "vacuum_level_change_on_adding_sheet_eV": 1.316, "rigid_work_of_separation_J_per_m2": 7.006, "spacing_between_outer_planes_A": 0.793}, "largest_force_eV_per_A": 0.02, "structure_from_learned_potential": {"cell_A": [[5.642, 0.0, 0.0], [0.0, 17.54, 0.0], [0.0, 0.0, 29.498]], "symbols": ["Se", "Se", "Pd", "Pd", "Se", "Se", "Se", "Se", "Pd", "Pd", "Se", "Se", "Se", "Se", "Pd", "Pd", "Se", "Se", "Ti", "Ti", "Ti", "Ti", "Ti", "Ti", "Ti", "Ti", "Ti", "Ti", "Ti", "Ti", "Ti", "Ti", "Ti", "Ti", "Ti", "Ti", "Ti", "Ti", "Ti", "Ti", "Ti", "Ti", "Ti", "Ti", "Ti", "Ti", "Ti", "Ti", "Ti", "Ti", "Ti", "Ti", "Ti", "Ti", "Ti", "Ti", "Ti", "Ti", "Ti", "Ti", "Ti", "Ti", "Ti", "Ti", "Ti", "Ti", "Ti", "Ti", "Ti", "Ti", "Ti", "Ti", "Ti", "Ti", "Ti", "Ti", "Ti", "Ti", "Ti", "Ti", "Ti", "Ti", "Ti", "Ti", "Ti", "Ti", "Ti", "Ti"], "positions_A": [[6.261, 9.462, 21.327], [5.08, 11.087, 22.498], [6.958, 10.893, 19.1], [10.943, 13.11, 21.321], [7.357, 13.536, 19.39], [10.284, 11.89, 19.276], [5.593, 15.431, 21.7], [6.592, 18.679, 19.751], [7.143, 16.128, 19.991], [9.746, 18.695, 19.919], [9.517, 20.133, 17.433], [9.352, 16.413, 18.745], [4.128, 20.613, 21.566], [6.992, 23.109, 20.091], [7.88, 20.794, 19.862], [10.537, 25.722, 19.765], [8.248, 26.374, 18.799], [9.913, 23.492, 18.716], [5.246, 3.818, 19.563], [0.104, 0.002, 17.708], [2.194, 4.882, 17.735], [4.755, 9.948, 17.701], [0.756, 7.327, 17.827], [3.152, 12.554, 17.52], [1.724, 15.134, 17.528], [2.769, 17.781, 16.772], [4.469, 15.044, 16.707], [1.128, 2.442, 17.304], [3.564, 7.45, 16.777], [5.259, 4.802, 16.691], [1.96, 10.056, 16.68], [0.364, 12.597, 17.07], [4.836, 1.253, 15.196], [0.806, 16.287, 15.196], [3.224, 3.758, 15.196], [5.642, 8.77, 15.196], [1.612, 6.264, 15.196], [4.03, 11.276, 15.196], [2.418, 13.781, 15.196], [3.627, 16.287, 14.348], [5.239, 13.781, 14.348], [2.015, 1.253, 14.348], [4.433, 6.264, 14.348], [0.403, 3.758, 14.348], [2.821, 8.77, 14.348], [1.209, 11.276, 14.348], [5.642, 0.0, 12.651], [1.612, 15.034, 12.651], [4.03, 2.506, 12.651], [0.806, 7.517, 12.651], [2.418, 5.011, 12.651], [4.836, 10.023, 12.651], [3.224, 12.528, 12.651], [4.433, 15.034, 11.857], [0.403, 12.528, 11.857], [2.821, 17.54, 11.857], [5.239, 5.011, 11.857], [1.209, 2.506, 11.857], [3.627, 7.517, 11.857], [2.015, 10.023, 11.857], [0.806, 16.287, 10.125], [2.418, 13.781, 10.125], [4.836, 1.253, 10.125], [1.612, 6.264, 10.125], [3.224, 3.758, 10.125], [5.642, 8.77, 10.125], [4.03, 11.276, 10.125], [5.239, 13.781, 9.35], [1.209, 11.276, 9.35], [3.627, 16.287, 9.35], [0.403, 3.758, 9.35], [2.015, 1.253, 9.35], [4.433, 6.264, 9.35], [2.821, 8.77, 9.35], [1.612, 15.034, 7.756], [3.224, 12.528, 7.756], [5.642, 0.0, 7.756], [2.418, 5.011, 7.756], [4.03, 2.506, 7.756], [0.806, 7.517, 7.756], [4.836, 10.023, 7.756], [0.403, 12.528, 7.0], [2.015, 10.023, 7.0], [4.433, 15.034, 7.0], [1.209, 2.506, 7.0], [2.821, 17.54, 7.0], [5.239, 5.011, 7.0], [3.627, 7.517, 7.0]]}, "structure_after_dft": {"cell_A": [[5.642, 0.0, 0.0], [0.0, 17.54, 0.0], [0.0, 0.0, 29.498]], "symbols": ["Se", "Se", "Pd", "Pd", "Se", "Se", "Se", "Se", "Pd", "Pd", "Se", "Se", "Se", "Se", "Pd", "Pd", "Se", "Se", "Ti", "Ti", "Ti", "Ti", "Ti", "Ti", "Ti", "Ti", "Ti", "Ti", "Ti", "Ti", "Ti", "Ti", "Ti", "Ti", "Ti", "Ti", "Ti", "Ti", "Ti", "Ti", "Ti", "Ti", "Ti", "Ti", "Ti", "Ti", "Ti", "Ti", "Ti", "Ti", "Ti", "Ti", "Ti", "Ti", "Ti", "Ti", "Ti", "Ti", "Ti", "Ti", "Ti", "Ti", "Ti", "Ti", "Ti", "Ti", "Ti", "Ti", "Ti", "Ti", "Ti", "Ti", "Ti", "Ti", "Ti", "Ti", "Ti", "Ti", "Ti", "Ti", "Ti", "Ti", "Ti", "Ti", "Ti", "Ti", "Ti", "Ti"], "positions_A": [[6.258, 9.787, 21.554], [4.818, 11.361, 22.509], [6.612, 10.689, 19.171], [10.572, 13.48, 21.378], [7.315, 13.409, 19.34], [10.208, 12.142, 19.332], [5.344, 15.875, 21.335], [7.017, 19.152, 18.961], [7.014, 16.643, 19.81], [9.902, 17.958, 20.412], [9.726, 20.256, 17.434], [9.226, 16.294, 18.675], [4.918, 20.011, 21.619], [7.334, 22.726, 20.319], [8.606, 20.578, 20.274], [10.687, 26.007, 19.784], [8.308, 26.453, 18.813], [10.162, 23.586, 18.909], [5.594, 3.617, 19.558], [-0.076, -0.048, 17.749], [2.359, 4.994, 17.878], [4.694, 10.018, 17.634], [0.826, 7.467, 17.8], [3.054, 12.472, 17.478], [1.542, 15.118, 17.608], [2.648, 17.89, 16.878], [4.399, 15.019, 16.682], [1.066, 2.724, 16.717], [3.62, 7.436, 16.837], [5.336, 5.018, 16.732], [1.906, 10.098, 16.651], [0.24, 12.638, 17.158], [4.836, 1.253, 15.184], [0.806, 16.287, 15.184], [3.224, 3.758, 15.184], [5.642, 8.77, 15.184], [1.612, 6.264, 15.184], [4.03, 11.276, 15.184], [2.418, 13.781, 15.184], [3.627, 16.287, 14.336], [5.239, 13.781, 14.336], [2.015, 1.253, 14.336], [4.433, 6.264, 14.336], [0.403, 3.758, 14.336], [2.821, 8.77, 14.336], [1.209, 11.276, 14.336], [5.642, 0.0, 12.665], [1.612, 15.034, 12.665], [4.03, 2.506, 12.665], [0.806, 7.517, 12.665], [2.418, 5.011, 12.665], [4.836, 10.023, 12.665], [3.224, 12.528, 12.665], [4.433, 15.034, 11.851], [0.403, 12.528, 11.851], [2.821, 17.54, 11.851], [5.239, 5.011, 11.851], [1.209, 2.506, 11.851], [3.627, 7.517, 11.851], [2.015, 10.023, 11.851], [0.806, 16.287, 10.153], [2.418, 13.781, 10.153], [4.836, 1.253, 10.153], [1.612, 6.264, 10.153], [3.224, 3.758, 10.153], [5.642, 8.77, 10.153], [4.03, 11.276, 10.153], [5.239, 13.781, 9.347], [1.209, 11.276, 9.347], [3.627, 16.287, 9.347], [0.403, 3.758, 9.347], [2.015, 1.253, 9.347], [4.433, 6.264, 9.347], [2.821, 8.77, 9.347], [1.612, 15.034, 7.734], [3.224, 12.528, 7.734], [5.642, 0.0, 7.734], [2.418, 5.011, 7.734], [4.03, 2.506, 7.734], [0.806, 7.517, 7.734], [4.836, 10.023, 7.734], [0.403, 12.528, 6.966], [2.015, 10.023, 6.966], [4.433, 15.034, 6.966], [1.209, 2.506, 6.966], [2.821, 17.54, 6.966], [5.239, 5.011, 6.966], [3.627, 7.517, 6.966]]}}], "notes_on_the_results": {"notes": ["the two cells' spacings differ by over 0.5 Å, so they are bound in unlike ways, and their mean is neither one's", "in the first cell, the atoms of the sheet's lowest plane lie from 1.04 to 2.01 Å over the contact's top plane, and the barriers are means over places that differ by up to 0.34 eV", "in the second cell, the contact's top atoms have rearranged, by up to 2.34 Å over the learned potential's relaxation and DFT's, while the slab's underside was held flat, so the barriers and the step in the vacuum level include any change that this makes in the contact", "in the second cell, the atoms of the sheet's lowest plane lie from −0.52 to 1.38 Å over the contact's top plane, and the barriers are means over places that differ by up to 0.27 eV", "a bond in the sheet has changed by over 10%, so the barriers only say where the free sheet's edges would lie"]}, "run_times": ["starting structure from the learned potential PET-MAD, 2 runs (74 to 88 atoms): 98 to 115 s each on 16 vCPUs (AMD EPYC).", "r²SCAN+rVV10 relaxation in our DFT code, 4 runs (74 to 88 atoms): 434 to 5,515 s each on 16 vCPUs (AMD EPYC).", "r²SCAN+rVV10 single point in our DFT code, 2 runs (74 to 88 atoms): 99 to 215 s each on 60 vCPUs (AMD EPYC, Intel Xeon).", "r²SCAN+rVV10 single points on the whole and its two parts in our DFT code, 2 runs (74 to 88 atoms): 402 to 596 s each on 16 vCPUs (AMD EPYC)."]}